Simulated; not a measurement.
{"series": "Al(N(CH3)3)* → Al* + N(CH3)3*, on the clean faces of conductors", "what_changes": "the face", "about": "These values are gathered from the members' own records, and the series may have further members that aren't given here. A pair of members is compared in the methods that have both. The methods disagree on it if two put it in opposite orders, each by more than any stated margin, and it's otherwise too close to tell if one is within that margin. Signs are counted likewise. A percentage is null where the mean size is within the margin. Agreement between methods doesn't show that they're right.", "quantities": [{"quantity": "the reaction's energy, in eV", "methods_and_checks": ["Plane-wave PAW DFT. rev-vdW-DF2 made the structures and vibrations, from starts that learned potentials proposed, and r²SCAN+rVV10, optB88-vdW and RPBE are single points on those structures. optB88-vdW is close kin to rev-vdW-DF2, so their agreement shows little, and RPBE has no dispersion, so it binds large fragments too weakly. A star marks what is adsorbed. Each fragment is alone in its cell on a clean face, where a film that grows is crowded and rough. Energies are electronic, with no zero-point energy unless they say so. Against 9 binding energies of H, O and small molecules on Ru, Rh and Ir, derived from measurements, the mean absolute error was 0.33 eV (29% of the mean size) in rev-vdW-DF2, 0.49 (43%) in r²SCAN+rVV10, 0.33 (29%) in optB88-vdW and 0.29 (25%) in RPBE. In rev-vdW-DF2, all of them were too strong. RPBE's error is mostly that of NH₃ and two alkanes, which it binds too weakly or not at all. In rev-vdW-DF2, 7 differences between them of over 0.2 eV (0.61 on average) were 25% off, and 100% had the right sign. So rev-vdW-DF2 missed our pass mark (0.2 eV and 25%, with differences under 50% off and 85% right in sign). Trends between faces are barely tested. No measured case had a halogen, a precursor or a large ligand, or was on Mo or a compound. In all 26 whole reactions that were checked against tabulated enthalpies (of metal halides, carbonyls and RuO₄), all four methods put the way from the gaseous precursor to the film too far uphill, by a mean 1.6 to 1.9 eV a molecule (47% to 57% of the mean size). Their spread doesn't show this error, and how it's shared among the steps is unknown."], "members": [{"member": "Al₃Sc(111)", "rev-vdW-DF2": 0.03, "r²SCAN+rVV10": 0.16, "optB88-vdW": 0.01, "RPBE": 0.2}, {"member": "Al₃Ta(110)", "rev-vdW-DF2": -0.45, "r²SCAN+rVV10": -0.45, "optB88-vdW": -0.47, "RPBE": -0.23}, {"member": "Al₃Ti(110)", "rev-vdW-DF2": -0.16, "r²SCAN+rVV10": -0.02, "optB88-vdW": -0.18, "RPBE": -0.02}, {"member": "Co(0001)", "rev-vdW-DF2": 0.38, "r²SCAN+rVV10": 0.41, "optB88-vdW": 0.35, "RPBE": 0.89}, {"member": "CoAl(110)", "rev-vdW-DF2": 0.53, "r²SCAN+rVV10": 0.78, "optB88-vdW": 0.48, "RPBE": 0.82}, {"member": "Cu(111)", "rev-vdW-DF2": 0.4, "r²SCAN+rVV10": 0.43, "optB88-vdW": 0.35, "RPBE": 0.81}, {"member": "D0₂₃-ZrAl₃(110)", "rev-vdW-DF2": -0.34, "r²SCAN+rVV10": -0.28, "optB88-vdW": -0.35, "RPBE": -0.18}, {"member": "Ir(111)", "rev-vdW-DF2": 0.43, "r²SCAN+rVV10": 0.46, "optB88-vdW": 0.44, "RPBE": 1.08}, {"member": "IrAl(110)", "rev-vdW-DF2": 0.47, "r²SCAN+rVV10": 0.67, "optB88-vdW": 0.4, "RPBE": 0.79}, {"member": "Mo(110)", "rev-vdW-DF2": 0.26, "r²SCAN+rVV10": 0.34, "optB88-vdW": 0.24, "RPBE": 0.74}, {"member": "Ni(111)", "rev-vdW-DF2": 0.33, "r²SCAN+rVV10": 0.31, "optB88-vdW": 0.28, "RPBE": 0.8}, {"member": "NiAl(100)", "rev-vdW-DF2": 0.01, "r²SCAN+rVV10": 0.06, "optB88-vdW": 0.0, "RPBE": 0.32}, {"member": "NiAl(110)", "rev-vdW-DF2": 0.37, "r²SCAN+rVV10": 0.61, "optB88-vdW": 0.32, "RPBE": 0.64}, {"member": "Ni₂Al₃(10-11)", "rev-vdW-DF2": -0.09, "r²SCAN+rVV10": -0.04, "optB88-vdW": -0.09, "RPBE": 0.21}, {"member": "Pt(111)", "rev-vdW-DF2": 0.6, "r²SCAN+rVV10": 0.63, "optB88-vdW": 0.61, "RPBE": 1.21}, {"member": "Rh(111)", "rev-vdW-DF2": 0.29, "r²SCAN+rVV10": 0.28, "optB88-vdW": 0.27, "RPBE": 0.9}, {"member": "RhAl(110)", "rev-vdW-DF2": 0.44, "r²SCAN+rVV10": 0.62, "optB88-vdW": 0.38, "RPBE": 0.79}, {"member": "Ru(0001)", "rev-vdW-DF2": 0.3, "r²SCAN+rVV10": 0.31, "optB88-vdW": 0.3, "RPBE": 0.93}, {"member": "RuAl(100)", "rev-vdW-DF2": -0.47, "r²SCAN+rVV10": -0.5, "optB88-vdW": -0.48, "RPBE": -0.13}, {"member": "RuAl(110)", "rev-vdW-DF2": 0.15, "r²SCAN+rVV10": 0.23, "optB88-vdW": 0.13, "RPBE": 0.55}, {"member": "W(110)", "rev-vdW-DF2": 0.31, "r²SCAN+rVV10": 0.4, "optB88-vdW": 0.3, "RPBE": 0.8}, {"member": "γ-TiAl(110)", "rev-vdW-DF2": 0.25, "r²SCAN+rVV10": 0.38, "optB88-vdW": 0.23, "RPBE": 0.31}, {"member": "η₂-CuAl(001)", "rev-vdW-DF2": -0.15, "r²SCAN+rVV10": -0.11, "optB88-vdW": -0.16, "RPBE": 0.1}, {"member": "θ-CuAl₂(001)", "rev-vdW-DF2": -0.18, "r²SCAN+rVV10": -0.17, "optB88-vdW": -0.19, "RPBE": 0.09}, {"member": "θ-CuAl₂(101)", "rev-vdW-DF2": 0.11, "r²SCAN+rVV10": 0.08, "optB88-vdW": 0.1, "RPBE": 0.3}], "agreement": {"margin": 0.05, "all methods but RPBE": {"on_each_member's_sign": {"agree": 21, "disagree": 0, "too_close_to_tell": 4}, "on_each_pair's_order": {"agree": 245, "disagree": 6, "too_close_to_tell": 49}}, "all methods": {"on_each_member's_sign": {"agree": 19, "disagree": 3, "too_close_to_tell": 3}, "on_each_pair's_order": {"agree": 217, "disagree": 34, "too_close_to_tell": 49}}, "r²SCAN+rVV10 against rev-vdW-DF2": {"on_each_member's_sign": {"agree": 21, "disagree": 0, "too_close_to_tell": 4}, "on_each_pair's_order": {"agree": 254, "disagree": 4, "too_close_to_tell": 42}, "mean_difference": 0.0708, "mean_absolute_difference_as_percent_of_the_mean_size": 26.0, "mean_absolute_difference_in_changes_between_members_as_percent_of_their_mean_size": 25.9}, "optB88-vdW against rev-vdW-DF2": {"on_each_member's_sign": {"agree": 23, "disagree": 0, "too_close_to_tell": 2}, "on_each_pair's_order": {"agree": 258, "disagree": 0, "too_close_to_tell": 42}, "mean_difference": -0.022, "mean_absolute_difference_as_percent_of_the_mean_size": 7.9, "mean_absolute_difference_in_changes_between_members_as_percent_of_their_mean_size": 6.7}, "RPBE against rev-vdW-DF2": {"on_each_member's_sign": {"agree": 19, "disagree": 3, "too_close_to_tell": 3}, "on_each_pair's_order": {"agree": 232, "disagree": 17, "too_close_to_tell": 51}, "mean_difference": 0.356, "mean_absolute_difference_as_percent_of_the_mean_size": 118.7, "mean_absolute_difference_in_changes_between_members_as_percent_of_their_mean_size": 54.7}}}, {"quantity": "the barrier, as the rise from the reactants to the highest of them, the top and the products, in eV", "methods_and_checks": ["Plane-wave PAW DFT. rev-vdW-DF2 made the structures and vibrations, from starts that learned potentials proposed, and r²SCAN+rVV10, optB88-vdW and RPBE are single points on those structures. optB88-vdW is close kin to rev-vdW-DF2, so their agreement shows little, and RPBE has no dispersion, so it binds large fragments too weakly. A star marks what is adsorbed. Each fragment is alone in its cell on a clean face, where a film that grows is crowded and rough. Energies are electronic, with no zero-point energy unless they say so. Against 15 barriers of small molecules on Ru, Rh, Ir and NiAl, derived from measurements (three are those of functionals that match molecular beams, one of them RPBE), the mean absolute error was 0.41 eV (46% of the mean size) in rev-vdW-DF2, 0.50 (55%) in r²SCAN+rVV10, 0.35 (39%) in optB88-vdW and 0.16 (18%) in RPBE. On average rev-vdW-DF2 put the 7 from the gas 0.56 eV (77%) too low, the 5 splittings on the surface 0.29 eV (31%) too low and the 3 recombinations 0.28 eV (22%) too high. In rev-vdW-DF2, 29 differences between them of over 0.2 eV (0.87 on average) were 58% off, and 86% had the right sign. So rev-vdW-DF2 missed our pass mark (0.2 eV and 25%, with differences under 50% off and 85% right in sign). RPBE met it. Trends between faces are barely tested. No measured case had a halogen, a precursor or a large ligand, or was on Mo or a silicide. In all 26 whole reactions that were checked against tabulated enthalpies (of metal halides, carbonyls and RuO₄), all four methods put the way from the gaseous precursor to the film too far uphill, by a mean 1.6 to 1.9 eV a molecule (47% to 57% of the mean size). Their spread doesn't show this error, and how it's shared among the steps is unknown."], "members": [{"member": "Al₃Sc(111)", "rev-vdW-DF2": 0.62, "r²SCAN+rVV10": 0.83, "optB88-vdW": 0.6, "RPBE": 0.52}, {"member": "Al₃Ta(110)", "rev-vdW-DF2": 0.22, "r²SCAN+rVV10": 0.31, "optB88-vdW": 0.19, "RPBE": 0.18}, {"member": "Al₃Ti(110)", "rev-vdW-DF2": 0.51, "r²SCAN+rVV10": 0.73, "optB88-vdW": 0.48, "RPBE": 0.36}, {"member": "Co(0001)", "rev-vdW-DF2": 0.94, "r²SCAN+rVV10": 1.07, "optB88-vdW": 0.89, "RPBE": 1.02}, {"member": "CoAl(110)", "rev-vdW-DF2": 1.04, "r²SCAN+rVV10": 1.3, "optB88-vdW": 0.99, "RPBE": 1.03}, {"member": "Cu(111)", "rev-vdW-DF2": 0.81, "r²SCAN+rVV10": 0.99, "optB88-vdW": 0.76, "RPBE": 0.84}, {"member": "D0₂₃-ZrAl₃(110)", "rev-vdW-DF2": 0.4, "r²SCAN+rVV10": 0.57, "optB88-vdW": 0.36, "RPBE": 0.33}, {"member": "Ir(111)", "rev-vdW-DF2": 1.33, "r²SCAN+rVV10": 1.53, "optB88-vdW": 1.3, "RPBE": 1.39}, {"member": "IrAl(110)", "rev-vdW-DF2": 1.15, "r²SCAN+rVV10": 1.42, "optB88-vdW": 1.1, "RPBE": 1.13}, {"member": "Mo(110)", "rev-vdW-DF2": 0.94, "r²SCAN+rVV10": 1.09, "optB88-vdW": 0.91, "RPBE": 1.05}, {"member": "Ni(111)", "rev-vdW-DF2": 0.96, "r²SCAN+rVV10": 1.04, "optB88-vdW": 0.91, "RPBE": 1.01}, {"member": "NiAl(100)", "rev-vdW-DF2": 0.87, "r²SCAN+rVV10": 1.04, "optB88-vdW": 0.84, "RPBE": 0.8}, {"member": "NiAl(110)", "rev-vdW-DF2": 0.97, "r²SCAN+rVV10": 1.28, "optB88-vdW": 0.91, "RPBE": 0.9}, {"member": "Ni₂Al₃(10-11)", "rev-vdW-DF2": 0.68, "r²SCAN+rVV10": 0.83, "optB88-vdW": 0.65, "RPBE": 0.66}, {"member": "Pt(111)", "rev-vdW-DF2": 1.45, "r²SCAN+rVV10": 1.64, "optB88-vdW": 1.43, "RPBE": 1.52}, {"member": "Rh(111)", "rev-vdW-DF2": 1.11, "r²SCAN+rVV10": 1.25, "optB88-vdW": 1.07, "RPBE": 1.17}, {"member": "RhAl(110)", "rev-vdW-DF2": 1.06, "r²SCAN+rVV10": 1.3, "optB88-vdW": 1.01, "RPBE": 1.06}, {"member": "Ru(0001)", "rev-vdW-DF2": 1.13, "r²SCAN+rVV10": 1.29, "optB88-vdW": 1.09, "RPBE": 1.17}, {"member": "RuAl(100)", "note": "On the lowest proposed path DFT couldn't converge this step's saddle, so the barrier is only an estimate, which may be too high or too low. The minimum just after the top lies 0.23 eV below the products apart, so the way back from there is that much higher.", "rev-vdW-DF2": 0.2, "r²SCAN+rVV10": 0.23, "optB88-vdW": 0.18, "RPBE": 0.3}, {"member": "RuAl(110)", "rev-vdW-DF2": 0.77, "r²SCAN+rVV10": 0.89, "optB88-vdW": 0.73, "RPBE": 0.92}, {"member": "W(110)", "rev-vdW-DF2": 1.0, "r²SCAN+rVV10": 1.18, "optB88-vdW": 0.98, "RPBE": 1.14}, {"member": "γ-TiAl(110)", "note": "The top has a moment, but r²SCAN+rVV10 would make the whole slab a magnet. So that method ran without spin, and its energy includes rev-vdW-DF2's change with spin, of -0.01 eV. The top has a moment in RPBE that differs from rev-vdW-DF2's by over 2 μB, so that energy may include the slab's own magnetism.", "rev-vdW-DF2": 0.86, "r²SCAN+rVV10": 1.07, "optB88-vdW": 0.83, "RPBE": 0.67}, {"member": "η₂-CuAl(001)", "rev-vdW-DF2": 0.73, "r²SCAN+rVV10": 0.88, "optB88-vdW": 0.71, "RPBE": 0.68}, {"member": "θ-CuAl₂(001)", "rev-vdW-DF2": 0.43, "r²SCAN+rVV10": 0.54, "optB88-vdW": 0.41, "RPBE": 0.45}, {"member": "θ-CuAl₂(101)", "rev-vdW-DF2": 0.69, "r²SCAN+rVV10": 0.86, "optB88-vdW": 0.67, "RPBE": 0.61}], "agreement": {"margin": 0.05, "all methods but RPBE": {"on_each_member's_sign": {"agree": 25, "disagree": 0}, "on_each_pair's_order": {"agree": 256, "disagree": 1, "too_close_to_tell": 43}}, "all methods": {"on_each_member's_sign": {"agree": 25, "disagree": 0}, "on_each_pair's_order": {"agree": 239, "disagree": 12, "too_close_to_tell": 49}}, "r²SCAN+rVV10 against rev-vdW-DF2": {"on_each_member's_sign": {"agree": 25, "disagree": 0}, "on_each_pair's_order": {"agree": 258, "disagree": 0, "too_close_to_tell": 42}, "mean_difference": 0.172, "mean_absolute_difference_as_percent_of_the_mean_size": 20.6, "mean_absolute_difference_in_changes_between_members_as_percent_of_their_mean_size": 19.5}, "optB88-vdW against rev-vdW-DF2": {"on_each_member's_sign": {"agree": 25, "disagree": 0}, "on_each_pair's_order": {"agree": 273, "disagree": 0, "too_close_to_tell": 27}, "mean_difference": -0.0348, "mean_absolute_difference_as_percent_of_the_mean_size": 4.2, "mean_absolute_difference_in_changes_between_members_as_percent_of_their_mean_size": 3.9}, "RPBE against rev-vdW-DF2": {"on_each_member's_sign": {"agree": 25, "disagree": 0}, "on_each_pair's_order": {"agree": 258, "disagree": 4, "too_close_to_tell": 38}, "mean_difference": 0.0016, "mean_absolute_difference_as_percent_of_the_mean_size": 8.5, "mean_absolute_difference_in_changes_between_members_as_percent_of_their_mean_size": 27.9}}}]}